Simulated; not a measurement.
{"material": "amorphous Si₉₁Ti₉ oxide", "nominal_atomic_percent": {"O": 66.67, "Si": 30.33, "Ti": 3.0}, "how_its_cells_were_made": "The learned potential PET-MAD-S 1.6 cooled 6 melts of about 99 atoms (starting temperature 4100 to 4400 K) at 91 to 98 K/ps, with its pressure corrected to DFT's, to 45% of their starting temperature, and then to 300 K in a few ps. VASP, in r²SCAN+rVV10 without spin, then relaxed each glass's atoms and volume at 0 K. Springs kept the hot anions from pairing. So fast a quench leaves more disorder than a real glass has, and the composition may really crystallise or unmix.", "cells": 6, "density": {"method": "The volume that VASP's r²SCAN+rVV10 gave after the learned potential's quench.", "known_error": "It was 4% from the measured density (root mean square) in 45 oxide glasses and dense films.", "g_per_cm3": 2.34}, "thermal_conductivity": {"method": "Calculated by the harmonic theory of Allen and Feldman, in r²SCAN+rVV10 without spin, by our plane-wave PAW DFT code. That relaxed each cell's atoms again at its volume, to 0.003 eV/Å, and found its force constants by perturbation theory, at 500 eV and Γ. They were interpolated to 4×4×4 wavevectors, with the long-ranged forces of the Born charges. A mode's diffusivity sums its couplings to the others by the heat flux, and we gave that sum's delta function a Gaussian's standard deviation of 1.5 meV, which is four spacings of the lower half of the modes. The modes have Bose–Einstein statistics, and the structure is frozen at every temperature. Anharmonicity, the long free paths of sound waves, any electrons' heat and a film's interfaces are left out.", "known_error": "It usually reads low, and it failed its check on films. For about 55 bulk oxide glasses at room temperature, it gave a median 0.8 of the measured value, and 0.65 to 1.1 for eight in ten. About a quarter of those were measured as diffusivities, which we multiplied by our own heat capacities. For 19 oxide and nitride films the median was 0.8 too, but that range was 0.5 to 1.6, and it predicted the changes between one laboratory's films no better than assuming none. In–Zn and In–Ga–Zn oxides read 0.45 to 0.75, and no oxide of Hf or Zr could be checked. Other temperatures are nearly unchecked, and the cold values can be much lower still, as Si₃N₄'s was at 100 K.", "numerical_tests": "In tests on three to fourteen oxide cells each, other k-points, a higher cutoff or HSE06 moved the value at 300 K by under 2%. Twice the atoms moved Al₂O₃'s by 2%, and SiO₂'s by −1 ± 8%. VASP's force constants, with our own sum, agreed within 3% in two cells.", "cautions": ["Some of these results are doubtful; see the notes after them."], "at_300_k_w_per_m_k": 0.925, "its_standard_error_over_the_cells": 0.02, "by_cell_at_300_k_w_per_m_k": {"1": 1.0, "2": 0.876, "3": 0.927, "4": 0.938, "5": 0.901, "6": 0.909}, "thermal_diffusivity_at_300_k_mm2_per_s": 0.546, "by_temperature_w_per_m_k": {"100 K": 0.466, "150 K": 0.644, "200 K": 0.768, "250 K": 0.858, "300 K": 0.925, "400 K": 1.02, "500 K": 1.08, "600 K": 1.11}, "notes_on_the_results": {"cautions": ["In cell 5, some interpolated modes away from Γ are imaginary, and are left out."]}}, "minimum_thermal_conductivity": {"method": "Cahill and Pohl's formula, for comparison, with the speeds of sound from Voigt's averages of VASP's r²SCAN+rVV10 elastic constants. For those a learned potential proposed how the ions follow a strain.", "known_error": "For about 75 oxides and nitrides, the value at 300 K was a median 1.0 times the measured one, and 0.7 to 1.6 for eight in ten. Such cells' Young's moduli average about a fifth under the measured ones, so the speeds are probably a tenth low.", "longitudinal_and_transverse_speeds_km_per_s": [5.51, 3.34], "at_300_k_w_per_m_k": 1.0, "at_high_temperature_w_per_m_k": 1.1}, "thermodynamics": {"method": "Our harmonic sums over the same r²SCAN+rVV10 modes of our DFT code, at constant volume.", "known_error": "They weren't checked against measurements. They leave out anharmonicity, expansion, the glass transition and the configurational entropy.", "heat_capacity_j_per_g_k": {"100 K": 0.26, "150 K": 0.408, "200 K": 0.532, "250 K": 0.636, "300 K": 0.724, "400 K": 0.859, "500 K": 0.951, "600 K": 1.01}, "vibrational_entropy_at_300_k_j_per_k_and_mole_of_atoms": 14.4, "zero_point_energy_mev_per_atom": 102.0}, "vibrations": {"method": "Our sums over the same harmonic r²SCAN+rVV10 modes and Allen–Feldman diffusivities of our DFT code, with the cells pooled. A participation ratio is 1 where all atoms share a mode's energy equally.", "known_error": "They weren't checked against measurements. In four cells of various glasses, VASP's wavenumbers agreed within about 5 cm⁻¹ (root mean square). So small a cell describes the lowest band poorly, and overstates a localised mode's participation ratio.", "columns": ["per cent of the modes", "their mean diffusivity in mm²/s", "per cent of the conductivity at 300 K", "their mean participation ratio at Γ", "per cent of the infrared intensity at Γ, by the Born charges of every cell"], "by_wavenumber_per_cm": {"0 to 100": [6.4, 0.963, 18.6, 0.48, 0.0], "100 to 200": [11.4, 0.827, 27.5, 0.51, 0.2], "200 to 300": [11.9, 0.634, 20.5, 0.49, 0.8], "300 to 400": [13.5, 0.457, 15.0, 0.48, 4.0], "400 to 500": [11.8, 0.323, 8.1, 0.45, 10.5], "500 to 600": [5.1, 0.289, 2.6, 0.4, 2.8], "600 to 700": [5.2, 0.349, 2.6, 0.36, 3.6], "700 to 800": [6.6, 0.282, 2.1, 0.29, 5.0], "800 to 900": [6.9, 0.159, 1.0, 0.22, 8.9], "900 to 1000": [4.4, 0.11, 0.3, 0.12, 19.2], "1000 to 1100": [7.7, 0.187, 0.7, 0.2, 30.9], "1100 to 1200": [6.8, 0.25, 0.6, 0.21, 11.6], "1200 to 1300": [2.4, 0.213, 0.2, 0.11, 2.6]}}, "dielectric_response": {"method": "Perturbation theory in r²SCAN+rVV10 by our DFT code, on a shifted 2×2×2 mesh, with the ions' part from the harmonic modes at Γ. One soft mode can dominate that part in a cell, so these are medians over every cell.", "known_error": "These weren't themselves checked against measurements. In 356 oxide cells both constants were a median 2% above those of a method in VASP, whose static constant erred by about 25% against measured oxides. That one was 1.6 to 1.8 times too high for five of nine films with much La or Zr, and only 0.4 to 0.6 of the four highest measured constants, those of Nb₂O₅, SrTa₂O₆, LaLuO₃ and a bismuth borate.", "electronic_dielectric_constant": 2.32, "static_dielectric_constant": 4.33, "mean_born_charges_e": {"O": -1.67, "Si": 3.31, "Ti": 3.69}}, "run_times": ["r²SCAN+rVV10 relaxation, perturbation theory with a field and Allen–Feldman sums in our DFT code, 6 runs (99 atoms): 366 to 526 s each on 16 vCPUs (AMD EPYC)."]}